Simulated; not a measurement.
{"formula": "Li3CeTe3", "space_group": "R-3", "property": "relaxed structure and formation energy", "method": {"name": "r²SCAN+rVV10", "program": "dft", "known_error": "On compounds with a large volume per atom in our tests, it missed measured formation enthalpies by 0.06 eV per atom and volumes by 1.7% on average. Its competing phases and elements may have used any of our builds. Put on one zero, their energies agreed within 0.13 meV per atom in nine of ten, but about one magnetic run in fifty ended in another state."}, "notes": ["A learned potential took the relaxation's first steps, and DFT finished it. No distortion of lower symmetry was looked for, except any that an order of spins or orbitals brings, so the crystal may be unstable against one.", "The values with spin–orbit coupling rest on a further run, with no atom moved and the spins started along c. All the others leave it out.", "The hull is built from a list of measured and predicted phases of these elements, in the same method. Most of those were relaxed by a learned potential and then loosely by DFT, which in a few left the potential's cell as it was.", "The formation energy is relative to bcc Li, fcc Ce and trigonal Te.", "Our list of phases has no other structure of this formula, so none was compared.", "r²SCAN leaves the 4f electron of trivalent Ce at the Fermi level, which can make an insulator a metal. A partly filled 4f shell has several states in r²SCAN, and a calculation can end in one that is up to 0.1 eV per atom above the lowest.", "r²SCAN+rVV10 can choose the wrong magnetic order, or give one to a crystal that really has none.", "The moment on Ce is the spin alone, without the orbital moment, which opposes the spin and is usually larger."], "caution": "Some of these results are doubtful; see the notes after them.", "values": {"formation_energy_eV_per_atom": -1.353, "energy_above_hull_meV_per_atom": 26, "cohesive_energy_eV_per_atom": 3.74, "band_gap_eV": 1.08, "gap_is_direct": true, "least_direct_gap_eV": 1.08, "density_g_per_cm3": 4.45, "volume_Å3_per_atom": 29.0, "magnetic_order": "antiferromagnetic", "kind_of_order_is_decided_in_this_method": true, "net_moment_μB_per_formula_unit": 0.0, "formation_energy_with_spin_orbit_eV_per_atom": -1.345, "band_gap_with_spin_orbit_eV": 1.01, "dimensions_of_bonding": 3, "is_polar": false, "nearest_neighbours_Å": {"Li–Te": 2.78, "Ce–Te": 3.18}, "neighbours": {"Li": "4 Te (1 at 2.78, 2 at 2.81 and 1 at 2.82 Å) [LiTe₄ tetrahedron, angles 105 to 119°]", "Ce": "6 Te (3 at 3.18 and 3 at 3.19 Å) [CeTe₆ octahedron]", "Te": "4 Li (1 at 2.78, 2 at 2.81 and 1 at 2.82 Å) and 2 Ce at 3.18 and 3.19 Å"}, "shortest_distances_of_other_pairs_Å": {"Li–Li": 3.24, "Li–Ce": 3.82}, "lowest_mixture_of_other_formulas": [{"formula": "Li2Te", "space_group": "Fm-3m", "share_of_atoms": 0.643, "formation_energy_eV_per_atom": -1.178, "structure_is_from": "the Materials Project"}, {"formula": "Ce2Te3", "space_group": "Pnma", "share_of_atoms": 0.357, "formation_energy_eV_per_atom": -1.74, "structure_is_from": "the Materials Project"}], "energy_above_that_mixture_meV_per_atom": 26}, "structure": {"cell": {"a": 7.962, "c": 22.184}, "sites": [["Li", "18f", 0.0055, 0.3181, 0.1227], ["Ce", "6c", 0, 0, 0.334], ["Te", "18f", 0.0028, 0.3509, 0.9164]], "relaxed_in": "r²SCAN+rVV10", "before_relaxation": {"source": "a calculated one from the Alexandria database", "space_group": "R-3", "cell": {"a": 8.012, "c": 22.198}, "sites": [["Li", "18f", 0.0054, 0.3179, 0.1221], ["Ce", "6c", 0, 0, 0.334], ["Te", "18f", 0.0029, 0.3525, 0.9166]]}}, "notes_on_the_results": {"notes": ["Through its 4 Te, Li shares edges with 3 Li and 2 Ce, and corners with 6 Li (Li–Te–Li 102 to 117°) and 4 Ce. Through its 6 Te, Ce shares edges with 6 Li and 3 Ce, and corners with 12 Li.", "The band gap is direct, at the zone-boundary point k = (0, 0.5, 1). Here k is in the reciprocal axes of the conventional cell.", "Beside the open 4f shell of trivalent Ce, the gap in r²SCAN+rVV10 usually opens at the 4f levels, and one of this size was typically a third of HSE06's in our tests."]}, "run_times": {"relaxation_and_ground_state": ["The learned potential PET-MAD, first guess at the structure, which DFT may not use (14 atoms): 13 s on 4 vCPUs (AMD EPYC).", "r²SCAN+rVV10 single point (14 atoms, 25 k-points, spin-polarised): 73 s on 4 vCPUs (Intel Xeon).", "r²SCAN+rVV10 single point, 9 runs (spin-polarised): from 22 s (14 atoms, 128 k-points, light settings) to 2.3 min (14 atoms, 100 k-points) on 16 vCPUs, summing to 8.4 min.", "r²SCAN+rVV10 relaxation, 2 runs (14 atoms, spin-polarised): 2.1 min (25 k-points, 4 steps) and 2.6 min (100 k-points, 5 steps) on 16 vCPUs (Intel Xeon).", "r²SCAN+rVV10 single point, 10 runs: from 9 s (14 atoms, 98 k-points, light settings) to 83 s (28 atoms, 64 k-points, spin-polarised, light settings) on 16 vCPUs, summing to 6.7 min.", "r²SCAN+rVV10 relaxation (14 atoms, 48 k-points, spin-polarised, 6 steps): 59 s on 16 vCPUs (Intel Xeon).", "r²SCAN+rVV10 single point with band energies, 3 runs (14 atoms, spin-polarised): from 64 s (16 k-points, bands at 9 k-points) to 1.9 min (100 k-points, bands at 63 k-points) on 16 vCPUs (Intel Xeon), summing to 4.7 min.", "r²SCAN+rVV10+SOC single point with band energies (14 atoms, 16 k-points, bands at 9 k-points): 2.9 min on 16 vCPUs (Intel Xeon).", "Together these used 7.6 vCPU-hours."]}}